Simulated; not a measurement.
{"formula": "HfCoZn3", "space_group": "P2_1/m", "property": "relaxed structure and formation energy", "method": {"name": "r²SCAN", "program": "dft", "known_error": "On alloys and other crystals with few anions or none in our tests, it missed measured formation enthalpies by 0.05 eV per atom and volumes by 1.5% on average. Its competing phases and elements may have used any of our builds. Put on one zero, their energies agreed within 0.13 meV per atom in nine of ten, but about one magnetic run in fifty ended in another state."}, "notes": ["A learned potential took the relaxation's first steps, and DFT finished it. No distortion of lower symmetry was looked for, except any that an order of spins or orbitals brings, so the crystal may be unstable against one.", "The values with spin–orbit coupling rest on a further run, with no atom moved. All the others leave it out.", "The hull is built from a list of measured and predicted phases of these elements, in the same method. Most of those were relaxed by a learned potential and then loosely by DFT, which in a few left the potential's cell as it was.", "In our tests the cohesive energies of 22 transition metals missed by 0.4 eV per atom on average, and a compound carries its elements' errors in proportion.", "The states at the Fermi level are averaged over about 0.1 eV.", "A label such as Zn1 counts that element's sites, in the structure's order.", "The formation energy is relative to hcp Hf, ferromagnetic fcc Co (lower in r²SCAN than its usual form) and hcp Zn.", "Our list of phases has no other structure of this formula, so none was compared.", "r²SCAN puts the magnetic metals Cr, Fe and Co too low in energy beside many of their compounds, so one that has been made can seem unstable, most of all where that element is among its competing phases. In our tests, the formation energies of CoSb, Co₂P, Zr₂Co, HfCo₂, FeGe, FeSi and Cr₃Si lay about 0.1 to 0.2 eV per atom above measured ones, but those of Pt's alloys with Cr or Fe (CrPt₃, FePt, FePt₃ and Fe₃Pt) lay about as far below."], "values": {"formation_energy_eV_per_atom": -0.174, "energy_above_hull_meV_per_atom": 40, "cohesive_energy_eV_per_atom": 3.28, "band_gap_eV": 0.0, "states_at_fermi_level_per_eV_per_atom": 0.35, "unenhanced_sommerfeld_coefficient_mJ_per_K2_per_mol_of_atoms": 0.83, "density_g_per_cm3": 9.76, "volume_Å3_per_atom": 14.75, "magnetic_order": "none", "formation_energy_with_spin_orbit_eV_per_atom": -0.176, "band_gap_with_spin_orbit_eV": 0.0, "states_at_fermi_level_with_spin_orbit_per_eV_per_atom": 0.35, "dimensions_of_bonding": 3, "is_polar": false, "nearest_neighbours_Å": {"Co–Zn": 2.46, "Hf–Co": 2.51}, "neighbours": {"Hf": "4 Co (1 at 2.51, 1 at 2.57 and 2 at 2.70 Å), 9 Zn at 2.90 to 3.18 Å and 2 Hf at 3.18 Å", "Co": "5 Zn (2 at 2.46, 1 at 2.47 and 2 at 2.53 Å), 4 Hf (1 at 2.51, 1 at 2.57 and 2 at 2.70 Å) and 2 Co at 2.92 Å", "Zn1": "1 Co at 2.47 Å, 8 Zn at 2.66 to 2.93 Å and 3 Hf (2 at 3.06 and 1 at 3.18 Å)", "Zn2": "2 Co at 2.46 and 2.53 Å, 6 Zn at 2.47 to 2.78 Å and 3 Hf (1 at 2.90, 1 at 3.02 and 1 at 3.07 Å)"}, "lowest_mixture_of_other_formulas": [{"formula": "HfCoZn", "space_group": "Cmcm", "share_of_atoms": 0.455, "formation_energy_eV_per_atom": -0.308, "structure_is_from": "Alexandria"}, {"formula": "Hf5Zn39", "space_group": "C2/m", "share_of_atoms": 0.424, "formation_energy_eV_per_atom": -0.155, "structure_is_by_analogy": true}, {"formula": "Co2Zn3", "space_group": "P4_132", "share_of_atoms": 0.12, "formation_energy_eV_per_atom": -0.069, "structure_is_from": "our own calculations"}], "energy_above_that_mixture_meV_per_atom": 40}, "structure": {"cell": {"a": 4.76, "b": 4.975, "c": 6.614, "beta": 109.67}, "sites": [["Hf", "2e", 0.0976, 0.25, 0.3896], ["Co", "2e", 0.6709, 0.25, 0.5314], ["Zn", "2e", 0.0418, 0.25, 0.8964], ["Zn", "4f", 0.4883, 0.5017, 0.1916]], "relaxed_in": "r²SCAN", "before_relaxation": {"source": "a calculated one from the Alexandria database", "space_group": "P2_1/m", "cell": {"a": 4.794, "b": 5.031, "c": 6.705, "beta": 109.29}, "sites": [["Hf", "2e", 0.1009, 0.25, 0.3922], ["Co", "2e", 0.6743, 0.25, 0.5323], ["Zn", "2e", 0.0389, 0.25, 0.8995], ["Zn", "4f", 0.4933, 0.501, 0.1933]]}}, "notes_on_the_results": {"notes": ["No lower state came from starting with parallel or opposed spins."]}, "run_times": {"relaxation_and_ground_state": ["The learned potential PET-OMat, first guess at the structure, which DFT may not use (10 atoms): 9 s on 4 vCPUs (AMD EPYC).", "r²SCAN single point, 5 runs (10 atoms): from 17 s (280 k-points, light settings) to 27 s (320 k-points, light settings) on 4 vCPUs (AMD EPYC), summing to 1.8 min.", "r²SCAN single point, 9 runs: from 12 s (10 atoms, 280 k-points, spin-polarised, light settings) to 40 s (20 atoms, 160 k-points, spin-polarised, light settings) on 16 vCPUs (AMD EPYC), summing to 3.3 min.", "r²SCAN relaxation (10 atoms, 252 k-points, 6 steps): 16 s on 16 vCPUs (AMD EPYC).", "r²SCAN single point with band energies (10 atoms, 280 k-points, bands at 448 k-points): 17 s on 16 vCPUs (AMD EPYC).", "r²SCAN single point with density of states (10 atoms, 150 k-points, 1,200-point k-mesh for the density of states): 19 s on 16 vCPUs (AMD EPYC).", "r²SCAN+SOC single point with density of states (10 atoms, 150 k-points, 1,200-point k-mesh for the density of states): 53 s on 16 vCPUs (AMD EPYC).", "Together these used 89 vCPU-minutes."]}}